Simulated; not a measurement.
{"formula": "CsRb5Cl6", "space_group": "C2/m", "property": "electric field gradients and quadrupole couplings", "method": {"name": "r²SCAN+rVV10", "program": "dft", "known_error": "In our tests on 74 crystals, 83 quadrupole couplings of various elements lay typically 10% from the measured ones, and within 25% four times in five, though small ones can be far off."}, "notes": ["The gradients are for atoms at rest. Vzz is the tensor's principal value of largest size. A coupling is the size of eQVzz/h, for the isotope's tabulated quadrupole moment Q (Stone, IAEA, INDC(NDS)-0833, 2021). A site's number counts its element's sites in the structure's order.", "The remaining notes are on the crystal's structure and ground state.", "The gap of a halide in r²SCAN+rVV10 is typically 25 to 35% too narrow, by our tests."], "caution": "Some of these results are doubtful; see the notes after them.", "structure": {"cell": {"a": 8.103, "b": 14.027, "c": 8.096, "beta": 109.51}, "sites": [["Cs", "2a", 0, 0, 0], ["Rb", "2d", 0, 0.5, 0.5], ["Rb", "4g", 0, 0.3328, 0], ["Rb", "4h", 0, 0.1643, 0.5], ["Cl", "4i", 0.2587, 0, 0.7454], ["Cl", "8j", 0.2428, 0.3283, 0.7442]], "relaxed_in": "r²SCAN+rVV10", "starting_structure": "a calculated one from the Alexandria database"}, "values": {"sites": {"Cs": {"Vzz_1e21_V_per_m2": 0.44, "asymmetry": 0.24, "isotope": "133Cs", "quadrupole_coupling_size_MHz": 0.036, "highest_NQR_line_MHz": 0.008}, "Rb1": {"Vzz_1e21_V_per_m2": 1.56, "asymmetry": 0.85, "isotope": "87Rb", "quadrupole_coupling_size_MHz": 5.04, "highest_NQR_line_MHz": 2.8}, "Rb2": {"Vzz_1e21_V_per_m2": -0.73, "asymmetry": 0.01, "isotope": "87Rb", "quadrupole_coupling_size_MHz": 2.35, "highest_NQR_line_MHz": 1.18}, "Rb3": {"Vzz_1e21_V_per_m2": 0.97, "asymmetry": 0.41, "isotope": "87Rb", "quadrupole_coupling_size_MHz": 3.13, "highest_NQR_line_MHz": 1.61}, "Cl1": {"Vzz_1e21_V_per_m2": -0.59, "asymmetry": 0.55, "Vzz_axis": "along its bonds to Cs and Rb", "isotope": "35Cl", "quadrupole_coupling_size_MHz": 1.16, "highest_NQR_line_MHz": 0.61}, "Cl2": {"Vzz_1e21_V_per_m2": -0.58, "asymmetry": 0.33, "Vzz_axis": "along its bonds to Cs and Rb", "isotope": "35Cl", "quadrupole_coupling_size_MHz": 1.14, "highest_NQR_line_MHz": 0.582}}}, "ground_state": {"method": "r²SCAN+rVV10", "program": "dft", "energy_above_hull_meV_per_atom": 14, "magnetic_order": "none"}, "notes_on_the_results": {"notes": ["By Löwdin's projections, Cl1's p orbital along the axis of Vzz holds 1.90 electrons, and the two across it 1.93 each on average; Cl2's p orbital along the axis of Vzz holds 1.90 electrons, and the two across it 1.93 each on average. These counts move charge from anions to cations, so they compare only between sites with like neighbours, and to about 0.03 electron. In our tests an imbalance of under 0.2 electron followed the gradient poorly.", "Where the asymmetry is near 1, Vzz's sign and axis say little."]}, "run_times": {"this_property": ["r²SCAN+rVV10 single point with electric field gradients (12 atoms, 96 k-points): 18 s on 16 vCPUs (Intel Xeon).", "r²SCAN+rVV10 single point (12 atoms, 96 k-points): 9 s on 16 vCPUs (AMD EPYC).", "Together these used 7.2 vCPU-minutes."]}}